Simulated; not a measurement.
{"series": "Responses to fields and strains: Fluorite oxides with 2 Sn on cation sites, in a cell of 32 formula units, as a (001) film at 0% strain", "what_changes": "the host", "about": "These values are gathered from the members' own records, and the series may have further members that aren't given here. A pair of members is compared in the methods that have both. The methods disagree on it if two put it in opposite orders, each by more than any stated margin, and it's otherwise too close to tell if one is within that margin. Signs are counted likewise. A percentage is null where the mean size is within the margin. Agreement between methods doesn't show that they're right.", "quantities": [{"quantity": "the polar phase's static permittivity normal to the film", "methods_and_checks": ["DFT, for one domain at 0 K, from structures that the learned potential PET-MAD proposed. Each functional has its own relaxations. Against measurements, the static permittivity of stress-free cells in r²SCAN+rVV10 had errors of −31 to +145% (8 values) in HfO2 and its alloys and −11 to +27% (6 values) in ZrO2 and its alloys."], "members": [{"member": "Hf0.5Zr0.5O2", "r²SCAN+rVV10": 24.4, "r²SCAN": 25.7, "PBEsol": 25.2, "LDA": 23.4}, {"member": "HfO2", "r²SCAN+rVV10": 21.8, "r²SCAN": 22.9, "PBEsol": 22.8, "LDA": 21.2}, {"member": "ZrO2", "r²SCAN+rVV10": 27.7, "r²SCAN": 29.0, "PBEsol": 28.3, "LDA": 26.0}], "agreement": {"margin": 0.3, "all methods": {"on_each_member's_sign": {"agree": 3, "disagree": 0}, "on_each_pair's_order": {"agree": 3, "disagree": 0}}, "r²SCAN against r²SCAN+rVV10": {"on_each_member's_sign": {"agree": 3, "disagree": 0}, "on_each_pair's_order": {"agree": 3, "disagree": 0}, "mean_difference": 1.23, "mean_absolute_difference_as_percent_of_the_mean_size": 5.0, "mean_absolute_difference_in_changes_between_members_as_percent_of_their_mean_size": 3.4}, "PBEsol against r²SCAN+rVV10": {"on_each_member's_sign": {"agree": 3, "disagree": 0}, "on_each_pair's_order": {"agree": 3, "disagree": 0}, "mean_difference": 0.8, "mean_absolute_difference_as_percent_of_the_mean_size": 3.2, "mean_absolute_difference_in_changes_between_members_as_percent_of_their_mean_size": 6.8}, "LDA against r²SCAN+rVV10": {"on_each_member's_sign": {"agree": 3, "disagree": 0}, "on_each_pair's_order": {"agree": 3, "disagree": 0}, "mean_difference": -1.1, "mean_absolute_difference_as_percent_of_the_mean_size": 4.5, "mean_absolute_difference_in_changes_between_members_as_percent_of_their_mean_size": 18.6}}}, {"quantity": "the polar phase's e33, in C/m²", "methods_and_checks": ["DFT, for one domain at 0 K, from structures that the learned potential PET-MAD proposed. Each functional has its own relaxations. Signs are for an axis along the polarisation, as counted from the fluorite structure. This quantity wasn't checked against measurements in HfO2 or ZrO2."], "members": [{"member": "Hf0.5Zr0.5O2", "r²SCAN+rVV10": -1.8, "r²SCAN": -1.82, "PBEsol": -1.69, "LDA": -1.77}, {"member": "HfO2", "r²SCAN+rVV10": -1.61, "r²SCAN": -1.63, "PBEsol": -1.54, "LDA": -1.6}, {"member": "ZrO2", "r²SCAN+rVV10": -2.06, "r²SCAN": -2.01, "PBEsol": -1.89, "LDA": -1.98}], "agreement": {"margin": 0.015, "all methods": {"on_each_member's_sign": {"agree": 3, "disagree": 0}, "on_each_pair's_order": {"agree": 3, "disagree": 0}}, "r²SCAN against r²SCAN+rVV10": {"on_each_member's_sign": {"agree": 3, "disagree": 0}, "on_each_pair's_order": {"agree": 3, "disagree": 0}, "mean_difference": 0.00333, "mean_absolute_difference_as_percent_of_the_mean_size": 1.6, "mean_absolute_difference_in_changes_between_members_as_percent_of_their_mean_size": 15.6}, "PBEsol against r²SCAN+rVV10": {"on_each_member's_sign": {"agree": 3, "disagree": 0}, "on_each_pair's_order": {"agree": 3, "disagree": 0}, "mean_difference": 0.117, "mean_absolute_difference_as_percent_of_the_mean_size": 6.4, "mean_absolute_difference_in_changes_between_members_as_percent_of_their_mean_size": 22.2}, "LDA against r²SCAN+rVV10": {"on_each_member's_sign": {"agree": 3, "disagree": 0}, "on_each_pair's_order": {"agree": 3, "disagree": 0}, "mean_difference": 0.04, "mean_absolute_difference_as_percent_of_the_mean_size": 2.2, "mean_absolute_difference_in_changes_between_members_as_percent_of_their_mean_size": 15.6}}}, {"quantity": "the polar phase's d33 with its plane clamped, in pm/V", "methods_and_checks": ["DFT, for one domain at 0 K, from structures that the learned potential PET-MAD proposed. Each functional has its own relaxations. Signs are for an axis along the polarisation, as counted from the fluorite structure. This quantity wasn't checked against measurements in HfO2 or ZrO2."], "members": [{"member": "Hf0.5Zr0.5O2", "r²SCAN+rVV10": -4.72, "r²SCAN": -4.79, "PBEsol": -4.59, "LDA": -4.63}, {"member": "HfO2", "r²SCAN+rVV10": -4.03, "r²SCAN": -4.12, "PBEsol": -4.03, "LDA": -4.01}, {"member": "ZrO2", "r²SCAN+rVV10": -5.67, "r²SCAN": -5.56, "PBEsol": -5.34, "LDA": -5.4}], "agreement": {"margin": 0.05, "all methods": {"on_each_member's_sign": {"agree": 3, "disagree": 0}, "on_each_pair's_order": {"agree": 3, "disagree": 0}}, "r²SCAN against r²SCAN+rVV10": {"on_each_member's_sign": {"agree": 3, "disagree": 0}, "on_each_pair's_order": {"agree": 3, "disagree": 0}, "mean_difference": -0.0167, "mean_absolute_difference_as_percent_of_the_mean_size": 1.9, "mean_absolute_difference_in_changes_between_members_as_percent_of_their_mean_size": 12.2}, "PBEsol against r²SCAN+rVV10": {"on_each_member's_sign": {"agree": 3, "disagree": 0}, "on_each_pair's_order": {"agree": 3, "disagree": 0}, "mean_difference": 0.153, "mean_absolute_difference_as_percent_of_the_mean_size": 3.2, "mean_absolute_difference_in_changes_between_members_as_percent_of_their_mean_size": 20.1}, "LDA against r²SCAN+rVV10": {"on_each_member's_sign": {"agree": 3, "disagree": 0}, "on_each_pair's_order": {"agree": 3, "disagree": 0}, "mean_difference": 0.127, "mean_absolute_difference_as_percent_of_the_mean_size": 2.6, "mean_absolute_difference_in_changes_between_members_as_percent_of_their_mean_size": 15.2}}}, {"quantity": "the tetragonal phase's static permittivity normal to the film, with its fourfold axis in the film's plane", "methods_and_checks": ["DFT, for one domain at 0 K, from structures that the learned potential PET-MAD proposed. Each functional has its own relaxations. Against measurements, the static permittivity of stress-free cells in r²SCAN+rVV10 had errors of −31 to +145% (8 values) in HfO2 and its alloys and −11 to +27% (6 values) in ZrO2 and its alloys."], "members": [{"member": "Hf0.5Zr0.5O2", "r²SCAN+rVV10": 87.7, "r²SCAN": 86.8, "PBEsol": 99.0, "LDA": 80.8}, {"member": "HfO2", "note": "In every method the tetragonal cell has distorted with the cell's own period, and only 40% of the Hf and Zr that could have eight bonds keep them. That can halve its permittivity.", "r²SCAN+rVV10": 56.6, "r²SCAN": 51.9, "PBEsol": 54.9, "LDA": 77.3}, {"member": "ZrO2", "r²SCAN+rVV10": 77.8, "r²SCAN": 99.2, "PBEsol": 83.5, "LDA": 62.1}], "agreement": {"margin": 0.8, "all methods": {"on_each_member's_sign": {"agree": 3, "disagree": 0}, "on_each_pair's_order": {"agree": 1, "disagree": 2}}, "r²SCAN against r²SCAN+rVV10": {"on_each_member's_sign": {"agree": 3, "disagree": 0}, "on_each_pair's_order": {"agree": 2, "disagree": 1}, "mean_difference": 5.27, "mean_absolute_difference_as_percent_of_the_mean_size": 12.2, "mean_absolute_difference_in_changes_between_members_as_percent_of_their_mean_size": 83.9}, "PBEsol against r²SCAN+rVV10": {"on_each_member's_sign": {"agree": 3, "disagree": 0}, "on_each_pair's_order": {"agree": 3, "disagree": 0}, "mean_difference": 5.1, "mean_absolute_difference_as_percent_of_the_mean_size": 8.4, "mean_absolute_difference_in_changes_between_members_as_percent_of_their_mean_size": 41.8}, "LDA against r²SCAN+rVV10": {"on_each_member's_sign": {"agree": 3, "disagree": 0}, "on_each_pair's_order": {"agree": 2, "disagree": 1}, "mean_difference": -0.633, "mean_absolute_difference_as_percent_of_the_mean_size": 19.5, "mean_absolute_difference_in_changes_between_members_as_percent_of_their_mean_size": 117.0}}}, {"quantity": "the monoclinic phase's static permittivity normal to the film, with its long axis (when stress-free) along the film's normal and its twofold axis in the film's plane", "methods_and_checks": ["DFT, for one domain at 0 K, from structures that the learned potential PET-MAD proposed. Each functional has its own relaxations. Against measurements, the static permittivity of stress-free cells in r²SCAN+rVV10 had errors of −31 to +145% (8 values) in HfO2 and its alloys and −11 to +27% (6 values) in ZrO2 and its alloys."], "members": [{"member": "Hf0.5Zr0.5O2", "r²SCAN+rVV10": 15.4, "r²SCAN": 15.8, "PBEsol": 16.1, "LDA": 15.2}, {"member": "HfO2", "r²SCAN+rVV10": 14.6, "r²SCAN": 14.9, "PBEsol": 15.2, "LDA": 14.5}, {"member": "ZrO2", "r²SCAN+rVV10": 16.3, "r²SCAN": 16.7, "PBEsol": 16.9, "LDA": 16.0}], "agreement": {"margin": 0.2, "all methods": {"on_each_member's_sign": {"agree": 3, "disagree": 0}, "on_each_pair's_order": {"agree": 3, "disagree": 0}}, "r²SCAN against r²SCAN+rVV10": {"on_each_member's_sign": {"agree": 3, "disagree": 0}, "on_each_pair's_order": {"agree": 3, "disagree": 0}, "mean_difference": 0.367, "mean_absolute_difference_as_percent_of_the_mean_size": 2.4, "mean_absolute_difference_in_changes_between_members_as_percent_of_their_mean_size": 5.9}, "PBEsol against r²SCAN+rVV10": {"on_each_member's_sign": {"agree": 3, "disagree": 0}, "on_each_pair's_order": {"agree": 3, "disagree": 0}, "mean_difference": 0.633, "mean_absolute_difference_as_percent_of_the_mean_size": 4.1, "mean_absolute_difference_in_changes_between_members_as_percent_of_their_mean_size": 5.9}, "LDA against r²SCAN+rVV10": {"on_each_member's_sign": {"agree": 3, "disagree": 0}, "on_each_pair's_order": {"agree": 3, "disagree": 0}, "mean_difference": -0.2, "mean_absolute_difference_as_percent_of_the_mean_size": 1.3, "mean_absolute_difference_in_changes_between_members_as_percent_of_their_mean_size": 11.8}}}]}